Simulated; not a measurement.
{"formula": "Ti(SO4)2", "space_group": "R3", "property": "piezoelectric response", "method": {"name": "r²SCAN, from the Berry phases and stresses of strained cells, the Born charges and the vibrations at Γ, at 0 K", "program": "dft", "known_error": "In our tests of r²SCAN on three crystals like wurtzite, d₃₃ was 2 to 20% from the measured one, and a soft crystal's coefficients, or those whose electrons' and atoms' parts largely cancel, can be much further off."}, "notes": ["The coefficients are the independent ones of one domain, in Voigt's notation, with x along a and y in the plane of a and b. e is for a held strain, and d for a free crystal. Both change sign in the inverted crystal.", "The remaining notes are on the crystal's structure and ground state.", "The gap in r²SCAN is typically 20 to 30% too narrow, by our tests."], "caution": "The crystal's structure or ground state is in some doubt; see the notes after the results.", "values": {"largest_longitudinal_e_C_per_m2": 0.23, "largest_longitudinal_d_pC_per_N": 5.1, "largest_shear_d_pC_per_N": 9.9, "size_of_hydrostatic_d_pC_per_N": 0.5, "largest_longitudinal_g_mV_m_per_N": 37.1, "largest_thickness_coupling_k2_percent": 0.5, "largest_shear_thickness_coupling_k2_percent": 1.9, "largest_clamped_film_e31f_C_per_m2": 0.48, "largest_harvesting_figure_GPa": 1.7, "e_C_per_m2": {"e11": 0.19, "e14": -0.26, "e15": 0.04, "e22": -0.12, "e31": -0.06, "e33": 0.16}, "d_pC_per_N": {"d11": 2.8, "d14": -6.2, "d15": 2.5, "d22": -2.8, "d31": -2.8, "d33": 5.2}, "elastic_constants_GPa": {"C11": 74.3, "C12": 20.9, "C13": 40.5, "C33": 74.9, "C44": 36.0, "C14": -7.6, "C15": -0.8}}, "structure": {"cell": {"a": 8.34, "c": 22.113}, "sites": [["Ti", "3a", 0, 0, 0], ["Ti", "3a", 0, 0, 0.2105], ["Ti", "3a", 0, 0, 0.4967], ["S", "9b", 0.0109, 0.2835, 0.1045], ["S", "9b", 0.0491, 0.6706, 0.272], ["O", "9b", 0.0066, 0.1866, 0.4425], ["O", "9b", 0.0214, 0.8193, 0.5482], ["O", "9b", 0.052, 0.2055, 0.1595], ["O", "9b", 0.0753, 0.2178, 0.0513], ["O", "9b", 0.082, 0.5091, 0.4341], ["O", "9b", 0.1571, 0.7031, 0.9234], ["O", "9b", 0.1773, 0.7477, 0.3201], ["O", "9b", 0.1847, 0.7375, 0.6179]], "relaxed_in": "r²SCAN", "starting_structure": "a calculated one from the Materials Project"}, "ground_state": {"method": "r²SCAN", "program": "dft", "energy_above_hull_meV_per_atom": 13, "magnetic_order": "none"}, "notes_on_the_results": {"notes": ["The longitudinal e is largest in size along (x, y, z) = (0.33, 0.94, −0.04), at −0.23 C/m². Of that, −0.03 comes from the electrons with the atoms held, and −0.20 from the atoms' shifts, to which the vibration at 914 cm⁻¹ (60% O and 39% S, by kinetic energy) gives −0.16.", "A plate's most nearly longitudinal thickness vibration has a coupling k² of up to 0.5%, with the plate's normal along (x, y, z) = (0.97, 0.20, 0.12). Along it, the static permittivity with the cell held is 15.2, and the stiffness against stretching is 73 GPa. A shear thickness vibration's k² is up to 1.9%, with the normal along (x, y, z) = (0.69, 0.69, 0.23). Its motion is along (x, y, z) = (−0.53, 0.67, −0.52), with an e of 0.26 C/m² in size and a stiffness at zero field of 26.3 GPa. The static permittivity along that normal is 15.2.", "In a film that its substrate holds in the plane, the transverse coefficient e₃₁,f, which is the charge on its faces for a stretch in the plane, is up to 0.48 C/m² in size, with the film's normal along (x, y, z) = (0.35, 0.94, 0.00). With that normal, e₃₁,f is +0.48 C/m² for a stretch along (x, y, z) = (0.77, −0.28, 0.58), against −0.04 for one across that. Of the +0.48, +0.08 comes from the electrons with the atoms held, and +0.40 from the atoms' shifts, to which the vibration at 914 cm⁻¹ (60% O and 39% S, by kinetic energy) gives +0.26. The harvesting figure e₃₁,f²/ε is up to 1.7 GPa, with the normal along (x, y, z) = (0.35, 0.94, 0.00), where the film's relative permittivity is 15.3.", "In size, the largest longitudinal d is 5.1 pC/N, along c. The largest voltage coefficient g of a plate with electrodes on its faces, which is d over the free crystal's permittivity, both along its normal, is 37.1 mV m/N, along c. The largest shear coefficient of any cut is 9.9 pC/N in size, with the field along (x, y, z) = (0.51, 0.66, 0.54), and the shear in a plane that contains the field. The hydrostatic coefficient, which is the polarisation that an equal pressure on all sides gives, is 0.5 pC/N in size. For a field along the polar axis, in whichever sense gives the larger result, the least of the three principal strain coefficients is −2.8 pC/N.", "The remaining notes are on the crystal's structure and ground state.", "The crystal lies 13 meV per atom above another structure of this formula, one from our own calculations in space group P-3."]}, "run_times": {"this_property": ["r²SCAN DFPT Γ-point phonons, permittivity and Born charges with their ground state (33 atoms, 50 k-points, further k-points of its own for the field's response): 3.7 min on 16 vCPUs (Intel Xeon).", "r²SCAN single point with Berry-phase polarisation (33 atoms, 3×3×3 k-mesh): 27 s on 4 vCPUs (Intel Xeon).", "r²SCAN single point with Berry-phase polarisation, 4 runs (33 atoms, 3×3×3 k-mesh): 10 to 20 s each on 16 vCPUs, summing to 55 s.", "Together these used 76 vCPU-minutes."]}}